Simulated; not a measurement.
{"formula": "Ti2VW", "space_group": "F-43m", "property": "relaxed structure and formation energy", "method": {"name": "r²SCAN", "program": "dft", "known_error": "On magnetic metals in our tests, it missed measured formation enthalpies by 0.08 eV per atom and volumes by 2% on average. Its competing phases and elements may have used any of our builds. Put on one zero, their energies agreed within 0.13 meV per atom in nine of ten, but about one magnetic run in fifty ended in another state."}, "notes": ["A learned potential took the relaxation's first steps, and DFT finished it. No distortion of lower symmetry was looked for, except any that an order of spins or orbitals brings, so the crystal may be unstable against one.", "The values with spin–orbit coupling rest on a further run, with no atom moved and the spins started along c. All the others leave it out.", "The hull is built from a list of measured and predicted phases of these elements, in the same method. Most of those were relaxed by a learned potential and then loosely by DFT, which in a few left the potential's cell as it was.", "In our tests the cohesive energies of 22 transition metals missed by 0.4 eV per atom on average, and a compound carries its elements' errors in proportion.", "The states at the Fermi level are averaged over about 0.1 eV.", "A label such as Ti1 counts that element's sites, in the structure's order.", "The formation energy is relative to ω-Ti (lower in r²SCAN than its usual form), bcc V and bcc W.", "Our list of phases has no other structure of this formula, so none was compared.", "r²SCAN can give a metal moments that are too large, or that the real one lacks, and can choose the wrong order."], "values": {"formation_energy_eV_per_atom": 0.033, "energy_above_hull_meV_per_atom": 75, "cohesive_energy_eV_per_atom": 5.47, "band_gap_eV": 0.0, "states_at_fermi_level_per_eV_per_atom": 1.2, "unenhanced_sommerfeld_coefficient_mJ_per_K2_per_mol_of_atoms": 2.84, "density_g_per_cm3": 8.72, "volume_Å3_per_atom": 15.74, "magnetic_order": "ferromagnetic", "kind_of_order_is_decided_in_this_method": true, "net_moment_μB_per_formula_unit": 2.37, "formation_energy_with_spin_orbit_eV_per_atom": 0.041, "band_gap_with_spin_orbit_eV": 0.0, "states_at_fermi_level_with_spin_orbit_per_eV_per_atom": 1.21, "dimensions_of_bonding": 3, "is_polar": false, "nearest_neighbours_Å": {"Ti–Ti": 2.73, "Ti–V": 2.73, "Ti–W": 2.73}, "neighbours": {"Ti1": "4 Ti at 2.73 Å, 4 W at 2.73 Å and 6 V at 3.16 Å", "Ti2": "4 Ti at 2.73 Å, 4 V at 2.73 Å and 6 W at 3.16 Å", "V": "10 Ti (4 at 2.73 and 6 at 3.16 Å) and 4 W at 2.73 Å", "W": "10 Ti (4 at 2.73 and 6 at 3.16 Å) and 4 V at 2.73 Å"}, "lowest_mixture_of_other_formulas": [{"formula": "Ti", "share_of_atoms": 0.475}, {"formula": "V4W5", "space_group": "C2/m", "share_of_atoms": 0.45, "formation_energy_eV_per_atom": -0.09, "structure_is_from": "OQMD"}, {"formula": "TiV2", "space_group": "I4/mmm", "share_of_atoms": 0.075, "formation_energy_eV_per_atom": -0.016, "structure_is_from": "Alexandria"}], "energy_above_that_mixture_meV_per_atom": 75}, "structure": {"cell": {"a": 6.315}, "sites": [["Ti", "4a", 0, 0, 0], ["Ti", "4c", 0.25, 0.25, 0.25], ["V", "4b", 0.5, 0.5, 0.5], ["W", "4d", 0.75, 0.75, 0.75]], "relaxed_in": "r²SCAN", "before_relaxation": {"source": "a calculated one from the Open Quantum Materials Database", "space_group": "F-43m", "cell": {"a": 6.285}, "sites": [["Ti", "4a", 0, 0, 0], ["Ti", "4c", 0.25, 0.25, 0.25], ["V", "4b", 0.5, 0.5, 0.5], ["W", "4d", 0.75, 0.75, 0.75]]}}, "run_times": {"relaxation_and_ground_state": ["The learned potential PET-OMat, first guess at the structure, which DFT may not use (4 atoms): 9 s on 4 vCPUs (AMD EPYC).", "r²SCAN single point (4 atoms, 5×5×5 k-mesh, spin-polarised): 5 s on 4 vCPUs (AMD EPYC).", "r²SCAN relaxation (4 atoms, 9×9×9 k-mesh, spin-polarised, 6 steps): 12 s on 4 vCPUs (AMD EPYC).", "r²SCAN relaxation, 5 runs (spin-polarised): from 15 s (4 atoms, 15×15×15 k-mesh, 4 steps) to 21 s (8 atoms, 720 k-points, 4 steps) on 16 vCPUs (AMD EPYC), summing to 87 s.", "r²SCAN single point, 14 runs: from 6 s (4 atoms, 8×8×8 k-mesh, light settings) to 2.1 min (8 atoms, 720 k-points, spin-polarised) on 4 vCPUs, summing to 6.5 min.", "r²SCAN single point (16 atoms, 128 k-points, spin-polarised, light settings): 20 s on 16 vCPUs (AMD EPYC).", "r²SCAN single point with band energies (4 atoms, 15×15×15 k-mesh, bands at 132 k-points, spin-polarised): 99 s on 4 vCPUs (AMD EPYC 7571).", "r²SCAN single point with density of states (4 atoms, 13×13×13 k-mesh, spin-polarised): 24 s on 4 vCPUs (Intel Xeon 6975P-C).", "r²SCAN+SOC single point with density of states (4 atoms, 13×13×13 k-mesh): 1.9 min on 4 vCPUs (Intel Xeon 6975P-C).", "Together these used 72 vCPU-minutes."]}}